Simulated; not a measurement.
{"formula": "Sr2Au9Al3", "space_group": "C2/c", "property": "plasma frequency and Fermi velocity", "method": {"name": "r²SCAN", "program": "The DFT code and BoltzTraP2 26.3.1", "known_error": "In our tests on 28 metals, its plasma frequencies missed the measured ones by 13% in the median and were mostly too high, most of all in the magnets Fe and FeSn, at 1.7 and 2.6 times the measured."}, "notes": ["BoltzTraP2 interpolated the bands from 5968 irreducible k-points. The sums over the Fermi surface are at 300 K, without spin–orbit coupling. The plasma frequency is Drude's, unscreened. All electrons are taken to have one mean free path λ, which isn't calculated. Correlations that make electrons heavier are left out."], "structure": {"cell": {"a": 13.717, "b": 7.895, "c": 11.116, "beta": 113.92}, "sites": [["Sr", "8f", 0.1676, 0.0824, 0.2493], ["Au", "4e", 0, 0.3608, 0.25], ["Au", "8f", 0.0644, 0.0911, 0.941], ["Au", "8f", 0.1028, 0.4185, 0.0689], ["Au", "8f", 0.1071, 0.3078, 0.7464], ["Au", "8f", 0.2265, 0.4217, 0.4438], ["Al", "4c", 0.25, 0.25, 0], ["Al", "8f", 0.0861, 0.2393, 0.4983]], "relaxed_in": "r²SCAN", "starting_structure": "a calculated one from the Alexandria database"}, "values": {"plasma_frequency_eV": 3.81, "rms_fermi_velocity_1e5_m_per_s": 5.8, "resistivity_times_mean_free_path_1e-16_ohm_m2": 21.1, "lowest_plasma_frequency_eV": 3.09, "highest_plasma_frequency_eV": 4.26, "resistivity_times_mean_free_path_along_best_axis_1e-16_ohm_m2": 17.2, "resistivity_times_mean_free_path_along_worst_axis_1e-16_ohm_m2": 30.8}, "ground_state": {"method": "r²SCAN", "program": "dft", "energy_above_hull_meV_per_atom": 2, "magnetic_order": "none"}, "notes_on_the_results": {"notes": ["The plasma frequency is 4.26 eV at 11° from a, 3.99 along b and 3.09 at 11° from the normal to the ab plane, with a root mean square of 3.81. On their own k-mesh, these sums have 0.33 states per eV and atom at the Fermi level.", "The resistivity times λ is 17.2 × 10⁻¹⁶ Ω m² at 10° from a, 19.4 along b and 30.8 at 10° from the normal to the ab plane, with a harmonic mean of 21.1."]}, "run_times": {"this_property": ["r²SCAN single point with band energies, 24 runs (28 atoms, 100 k-points): from 45 s (bands at 46 k-points) to 5.8 min (bands at 320 k-points) on 16 vCPUs, summing to 61 min.", "BoltzTraP2, band interpolation and Boltzmann transport, 5 runs (28 atoms, 9 bands): from 4 s (46 irreducible k-points) to 28 s (2,114 irreducible k-points) on 4 vCPUs (AMD EPYC), summing to 52 s.", "BoltzTraP2, band interpolation and Boltzmann transport (28 atoms, 9 bands, 5,968 irreducible k-points): 88 s on 32 vCPUs (Intel Xeon).", "Together these used 17 vCPU-hours."]}}